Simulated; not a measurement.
{"formula": "La2AuAl7", "space_group": "P4mm", "property": "relaxed structure and formation energy", "method": {"name": "r²SCAN", "program": "our DFT code", "known_error": "On alloys and other crystals with few anions or none in our tests, it missed measured formation enthalpies by 0.05 eV per atom and volumes by 1.5% on average. Its competing phases and elements may have used any of our builds. Put on one zero, their energies agreed within 0.13 meV per atom in nine of ten, but about one magnetic run in fifty ended in another state."}, "notes": ["A learned potential took the relaxation's first steps, and DFT finished it. No distortion of lower symmetry was looked for, except any that an order of spins or orbitals brings, so the crystal may be unstable against one.", "The values with spin–orbit coupling rest on a further run, with no atom moved. All the others leave it out. In our tests on six compounds, our DFT code and VASP differed by 0.01 eV per atom on average in the coupling's effect on the formation energy.", "The hull is built from a list of measured and predicted phases of these elements, in the same method. Most of those were relaxed by a learned potential and then loosely by DFT, which in a few left the potential's cell as it was.", "In our tests the cohesive energies of 22 transition metals missed by 0.4 eV per atom on average, and a compound carries its elements' errors in proportion.", "The states at the Fermi level are averaged over about 0.1 eV.", "A label such as La1 counts that element's sites, in the structure's order.", "The formation energy is relative to double hcp La, fcc Au and fcc Al.", "Our list of phases has no other structure of this formula, so none was compared."], "values": {"formation_energy_eV_per_atom": -0.558, "energy_above_hull_meV_per_atom": 0, "cohesive_energy_eV_per_atom": 4.2, "band_gap_eV": 0.0, "states_at_fermi_level_per_eV_per_atom": 0.24, "unenhanced_sommerfeld_coefficient_mJ_per_K2_per_mol_of_atoms": 0.57, "density_g_per_cm3": 5.24, "volume_Å3_per_atom": 21.02, "magnetic_order": "none", "formation_energy_with_spin_orbit_eV_per_atom": -0.569, "band_gap_with_spin_orbit_eV": 0.0, "states_at_fermi_level_with_spin_orbit_per_eV_per_atom": 0.24, "dimensions_of_bonding": 3, "is_polar": true, "nearest_neighbours_Å": {"Au–Al": 2.5, "Al–Al": 2.55, "La–Al": 3.27}, "neighbours": {"La1": "16 Al (4 at 3.33, 4 at 3.35 and 8 at 3.55 Å)", "La2": "12 Al (4 at 3.27, 4 at 3.43 and 4 at 3.53 Å) and 4 Au at 3.40 Å", "Au": "5 Al (1 at 2.50 and 4 at 2.57 Å) and 4 La at 3.40 Å", "Al1": "1 Au at 2.50 Å, 4 Al at 2.68 Å and 4 La at 3.27 Å", "Al2": "5 Al (1 at 2.55 and 4 at 2.65 Å) and 4 La at 3.35 Å", "Al3": "5 Al (1 at 2.55 and 4 at 2.68 Å) and 4 La at 3.33 Å", "Al4": "8 Al (2 at 2.65, 2 at 2.68 and 4 at 3.09 Å) and 4 La (2 at 3.43 and 2 at 3.55 Å) [distorted cuboctahedron]", "Al5": "2 Au at 2.57 Å, 6 Al (2 at 2.68 and 4 at 3.09 Å) and 4 La (2 at 3.53 and 2 at 3.55 Å) [distorted cuboctahedron]"}, "lowest_mixture_of_other_formulas": [{"formula": "La5Au3Al17", "space_group": "I4mm", "share_of_atoms": 0.833, "formation_energy_eV_per_atom": -0.589, "structure_is_by_analogy": true}, {"formula": "La3Al11", "space_group": "Immm", "share_of_atoms": 0.156, "formation_energy_eV_per_atom": -0.414, "structure_is_from": "the Materials Project"}, {"formula": "Al", "share_of_atoms": 0.011}], "energy_above_that_mixture_meV_per_atom": -3}, "structure": {"cell": {"a": 4.366, "c": 11.027}, "sites": [["La", "1a", 0, 0, 0], ["La", "1b", 0.5, 0.5, 0.4948], ["Au", "1a", 0, 0, 0.6231], ["Al", "1a", 0, 0, 0.396], ["Al", "1b", 0.5, 0.5, 0.1187], ["Al", "1b", 0.5, 0.5, 0.8874], ["Al", "2c", 0.5, 0, 0.2543], ["Al", "2c", 0.5, 0, 0.7467]], "relaxed_in": "r²SCAN", "before_relaxation": {"source": "a guess, made by putting other elements into another crystal's structure, and relaxing or resizing it with learned potentials", "space_group": "P4mm", "cell": {"a": 4.413, "c": 10.74}, "sites": [["La", "1a", 0, 0, 0], ["La", "1b", 0.5, 0.5, 0.498], ["Au", "1a", 0, 0, 0.6334], ["Al", "1a", 0, 0, 0.4014], ["Al", "1b", 0.5, 0.5, 0.1258], ["Al", "1b", 0.5, 0.5, 0.8902], ["Al", "2c", 0.5, 0, 0.2586], ["Al", "2c", 0.5, 0, 0.7513]]}}, "notes_on_the_results": {"notes": ["The relaxed crystal is itself among the listed phases, one built by analogy with a form of La₂AuGa₇.", "No lower state came from starting with parallel or opposed spins.", "It has no gap, as the valence and conduction bands overlap, by at least 0.41 eV.", "With spin–orbit coupling it has no gap, as the valence and conduction bands overlap by at least 0.41 eV. Without it there is none, as they overlap by at least 0.41 eV. The two overlaps come from different k-points, so a change in them needn't all be the coupling's."]}, "run_times": {"relaxation_and_ground_state": ["The learned potential PET-MAD, first guess at the structure, which DFT may not use (10 atoms): 18 s on 4 vCPUs (Intel Xeon).", "Our DFT code, r²SCAN single point, 9 runs: from 8 s (10 atoms, 144 k-points, light settings) to 32 s (20 atoms, 72 k-points, spin-polarised, light settings) on 4 vCPUs (AMD EPYC), summing to 2.9 min.", "Our DFT code, r²SCAN single point, 2 runs (20 atoms, 72 k-points, spin-polarised, light settings): 17 s each on 16 vCPUs (AMD EPYC).", "Our DFT code, r²SCAN relaxation (10 atoms, 196 k-points, 6 steps): 12 s on 16 vCPUs (AMD EPYC).", "Our DFT code, r²SCAN single point with band energies, 2 runs (10 atoms, 256 k-points): 9 s (bands at 121 k-points) and 14 s (bands at 358 k-points) on 16 vCPUs (AMD EPYC).", "Our DFT code, r²SCAN single point with band energies, 2 runs (10 atoms, 256 k-points): 13 s (bands at 7 k-points) and 14 s (bands at 24 k-points) on 4 vCPUs (AMD EPYC).", "Our DFT code, r²SCAN single point with density of states (10 atoms, 147 k-points, 1,176-point k-mesh for the density of states): 9 s on 16 vCPUs (AMD EPYC).", "Our DFT code, r²SCAN+SOC single point with density of states (10 atoms, 147 k-points, 1,176-point k-mesh for the density of states): 24 s on 16 vCPUs (AMD EPYC).", "Our DFT code, r²SCAN+SOC single point with band energies (10 atoms, 147 k-points, bands at 13 k-points): 10 s on 16 vCPUs (AMD EPYC).", "Together these used 44 vCPU-minutes."]}}